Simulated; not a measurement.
{"formula": "Pb2CuNpO8", "space_group": "C2/m", "property": "effective masses", "method": {"name": "r²SCAN without spin–orbit coupling or phonons, as the bare bands' conductivity masses, averaged over each edge's carriers at 300 K", "program": "The DFT code and BoltzTraP2 26.3.1"}, "notes": ["A carrier's mass is the harmonic mean over directions.", "The distance to the next band is the least at one k-point, among the states within 0.1 eV of the edge.", "The masses are averaged over magnetic domains.", "The moments are held in their order, which a real crystal may have lost at 300 K. Another order, even of nearly the same energy, can halve or double a heavy mass.", "In reality an actinide's 5f bands are much changed by spin–orbit coupling and by correlation, which are left out, so the figures for any edge that is made of them are only a rough guide.", "The remaining notes are on the crystal's structure and ground state.", "A partly filled 5f shell has several states in r²SCAN, and a calculation can end in one that is up to 0.1 eV per atom above the lowest, with another gap and another ranking of the magnetic orders.", "The ground state's moments on neptunium are the spins alone, without the orbital moments that spin–orbit coupling brings. The real moments on neptunium, and their order, may be quite different, or they may vanish.", "r²SCAN puts the filled 5f levels of neptunium too high and the empty ones too low, so the real gap may be much wider than r²SCAN's, as it was by 1.5 to 2 eV in our tests of three dioxides.", "r²SCAN can choose the wrong magnetic order, or give one to a crystal that really has none."], "caution": "Some of these results are doubtful; see the notes after them.", "values": {"electron_mass_mₑ": 0.87, "electron_masses_by_direction_mₑ": {"along b": 0.51, "at 7° from c": 0.75, "at 7° from the normal to the bc plane": 6.3}, "electron_density_of_states_mass_mₑ": 1.7, "effective_density_of_conduction_states_at_300_K_per_cm3": 5.8e+19, "distance_to_the_next_conduction_band_of_its_spin_eV": 0.47, "hole_mass_mₑ": 3.3, "hole_masses_by_direction_mₑ": {"along b": 2.6, "at 9° from [101]": 2.7, "at 14° from [10−1]": 6.9}, "hole_density_of_states_mass_mₑ": 4.8, "effective_density_of_valence_states_at_300_K_per_cm3": 2.6e+20, "distance_to_the_next_valence_band_of_its_spin_eV": 0.04}, "structure": {"cell": {"a": 7.194, "b": 6.963, "c": 6.575, "beta": 96.07}, "sites": [["Pb", "4i", 0.4678, 0, 0.2372], ["Cu", "2a", 0, 0, 0], ["Np", "2c", 0, 0, 0.5], ["O", "4g", 0, 0.2925, 0], ["O", "4h", 0, 0.3084, 0.5], ["O", "4i", 0.1678, 0, 0.2425], ["O", "4i", 0.2045, 0, 0.7032]], "relaxed_in": "r²SCAN", "starting_structure": "a calculated one from the Alexandria database"}, "ground_state": {"method": "r²SCAN", "program": "dft", "energy_above_hull_meV_per_atom": 63, "magnetic_order": "antiferromagnetic"}, "notes_on_the_results": {"notes": ["The gap of these bands, 0.70 eV, is well under HSE06's, 2.10, so their edges may be other states than the real ones, or have other shapes.", "The magnetic cell is twice as large as the crystal's primitive cell. That folds the bands, so the next band can be the same one, brought from another wavevector."], "on_the_method": {"known_error": "We have no test on magnets or on bands as narrow as its holes', whose masses depend strongly on the functional, and whose real carriers often hop as small polarons."}}, "run_times": {"this_property": ["r²SCAN single point with band energies, 6 runs (24 atoms, 120 k-points, spin-polarised): from 72 s (bands at 82 k-points) to 6.4 min (bands at 295 k-points) on 16 vCPUs, summing to 24 min.", "BoltzTraP2, band interpolation and Boltzmann transport (24 atoms, 10 bands, 598 irreducible k-points): 9 s on 4 vCPUs (AMD EPYC).", "Together these used 6.3 vCPU-hours."]}}